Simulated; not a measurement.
{"formula": "V6AuAl5", "space_group": "Immm", "property": "orbital make-up of the electronic states", "method": {"name": "r²SCAN, with Löwdin's projections of the states", "program": "our DFT code", "known_error": "In our tests on 61 crystals, our DFT code and VASP agreed within 0.05 eV on a centre and 1 point on a share nine times in ten, but another choice of orbitals often changes a share by 10 to 60% of itself, and typically moves a centre by 0.1 eV, or by 0.3 for an early metal's d and 0.7 for a metal's p."}, "notes": ["Our DFT code projects the states on free atoms' orbitals, made orthogonal by Löwdin's method, and our own script averages over energy, so counts and shares are approximate.", "A shell's centre is the mean energy of the middle 80% of its filled states, over all its element's atoms, and its marks are the means around their 10% and 90% points. Its count includes its share of the bonds, so a formally empty shell has one too.", "Energies are from the Fermi level, and states are counted down to −12 eV, or −17 for V 3d and Al 3p. A shell may have gaps between its marks, so its centre is a mean and needn't be a level. Weight in a distant band can pull a mark far out, and the centre too.", "Densities of states are of both spins, and are converged to about 5%, except beside narrow peaks and in dips. Those at the Fermi level are averaged over about 0.1 eV, so beside a steep edge they take in its tail.", "The rest of the states lies in shells that aren't named, such as most elements' outer s, or in no orbital, as between the atoms. Most metals' empty p shells aren't projected on, so their neighbours' counts and shares take in part of that weight.", "These states are calculated without spin–orbit coupling, which would split Au 5d.", "The remaining notes are on the crystal's structure and ground state.", "A non-collinear magnetic order, of which none was calculated, may be lower.", "r²SCAN can give a metal moments that are too large, or that the real one lacks, and can choose the wrong order.", "r²SCAN's large moments on V made several metals' volumes over 5% too large in our tests."], "values": {"filled_shells": {"V 3d": {"electrons_per_atom": 4.0, "centre_eV": -1.75, "lower_mark_eV": -3.9, "upper_mark_eV": -0.7}, "Au 5d": {"electrons_per_atom": 9.5, "centre_eV": -5.94, "lower_mark_eV": -6.9, "upper_mark_eV": -4.0}, "Al 3p": {"electrons_per_atom": 2.4, "centre_eV": -3.65, "lower_mark_eV": -7.4, "upper_mark_eV": -1.3}}, "states_at_the_fermi_level_per_eV_per_atom": 0.26, "mean_states_per_eV_per_atom_in_ranges_from_the_fermi_level": {"−1.5 to 0 eV": 0.75, "−0.3 to 0 eV": 0.35, "0 to 0.3 eV": 0.23, "0 to 1.5 eV": 0.78}, "shares_at_the_fermi_level_percent": {"V 3d": 72, "Al 3p": 14, "Au 5d": 1, "the rest": 12}, "states_at_the_fermi_level_per_eV_per_atom_of_its_element": {"V 3d": 0.37, "Au 5d": 0.045, "Al 3p": 0.088}}, "structure": {"cell": {"a": 4.067, "b": 8.146, "c": 10.688}, "sites": [["V", "4g", 0, 0.2685, 0], ["V", "8l", 0, 0.2391, 0.3291], ["Au", "2b", 0, 0.5, 0.5], ["Al", "2c", 0.5, 0.5, 0], ["Al", "4i", 0, 0, 0.1524], ["Al", "4j", 0.5, 0, 0.3252]], "relaxed_in": "r²SCAN", "starting_structure": "a calculated one from the Alexandria database"}, "ground_state": {"method": "r²SCAN", "program": "our DFT code", "energy_above_hull_meV_per_atom": 0, "magnetic_order": "antiferromagnetic"}, "notes_on_the_results": {"notes": ["Within 1.5 eV of the Fermi level the density of states, per eV and atom and averaged over about 0.1 eV, is highest (1.56) at −1.40 eV. It stays above half of that from −2.38 to −0.88 eV, which reaches beyond those 1.5 eV. Within 1.5 eV of the Fermi level it is lowest (0.22) at +0.15 eV."]}, "run_times": {"this_property": ["Our DFT code, r²SCAN single point with density of states (12 atoms, 10×10×10 k-mesh, 18×18×18 k-mesh for the density of states, spin-polarised): 4.3 min on 16 vCPUs (AMD EPYC)."]}}